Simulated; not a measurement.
{"material": "Fm-3m NdSb(100) on Fm-3m ThP(100)", "family": "joints between two conductors", "design": {"substrate": "ThP", "film": "NdSb", "fit": 1}, "method": "One abrupt interface between two stoichiometric slabs in vacuum, at 0 K, with the film strained to the substrate. Indices are on the axes of each space group's standard setting. Each crystal was relaxed beforehand in r²SCAN+rVV10 in VASP. The learned potential PET-MAD ranked its faces and endings, and with D3 chose the arrangement, and but for magnetic metals and some other magnets set the film's thinning and inner displacements and each slab's far face, which DFT holds as they are. r²SCAN+rVV10 in our DFT code (PAW, 480 eV, dipole correction) relaxed up to 6 Å on each side of the interface, and the same atoms of each slab alone, for up to three pairs of endings. The values are those of the pair with the highest work of separation less the cost of its two cuts, which is the potential's less what the bare slabs gain in DFT.", "check_against_measurements": {"summary": "The works were compared with published values for 30 pairs. The 6 pairs of solid elements, whose values rest on estimated surface energies, were 0.27 J/m² off (root mean square), but the 24 of a metal on a carbide, nitride or boride, mostly measured as liquid drops and then raised by 28% (the median by which the solid metals' calculated surface energies exceed their liquids' measured surface tensions), were 1.3 J/m² too high on average, and their differences hardly beat predicting none (1.15 against 1.26 J/m²). The work functions of 41 faces, nearly all of elements, were 0.31 eV off, and 0.11 eV too low on average. Works between other compounds, and the distance, are unchecked. About a fifth of the library was added after this comparison: most of its magnets, ordered alloys and semimetals, every crystal of over 24 atoms, and those with Pr, Nd or a noble gas.", "properties": {"work of separation": {"bar": "missed, with an error in a change of 1.18 J/m², against a bar of 0.45 and 1.44 for predicting no change", "least_change_taken_as_resolved": "1.45 J/m²"}, "contact potential": {"bar": "missed, with an error in a change of 0.41 eV, against a bar of 0.30 and 0.82 for predicting no change", "least_change_taken_as_resolved": "0.45 eV"}}}, "warnings": ["The 4f electrons of Nd are held in the core, as for a trivalent atom, by pslibrary's PAW files with an added f projector that was set by agreement with VASP.", "Nothing tests how far the two crystals would react in time, or whether this interface could be grown. Other faces, endings or oxygen contents can give very different values."], "caution": "Some of these results are doubtful; see the notes after them.", "substrate": {"formula": "ThP", "space_group": "Fm-3m", "lattice_lengths_A": [5.854, 5.854, 5.854], "face": "(100)", "cells_in_the_ending": 1, "outer_planes_before_relaxing": "ThP, ThP at 2.9 Å", "on_the_relaxed_bare_face": "each element's outermost atom lies at a depth of 0.0 Å for P and 0.2 Å for Th", "bare_work_function_eV": 2.86}, "film": {"formula": "NdSb", "space_group": "Fm-3m", "lattice_lengths_A": [6.386, 6.386, 6.386], "face": "(100)", "cells_in_the_ending": 1, "outer_planes_before_relaxing": "NdSb, NdSb at 3.2 Å", "on_the_relaxed_bare_face": "each element's outermost atom lies at a depth of 0.0 Å for Sb and 0.2 Å for Nd", "note": "The lattice lengths are the unstrained crystal's, and the bare levels the strained film's.", "bare_work_function_eV": 3.99}, "fit": "4 cells of NdSb(100) on 5 of ThP(100), with [01-1] along [01-3], in 85.7 Å² and 72 atoms; the film is strained by +2.5% and +2.5% in the plane and −0.4% along its normal", "values": {"work_of_separation_J_per_m2": 0.99, "shortest_distance_across_A": 3.18, "contact_potential_eV": 1.13}, "standard_errors": {}, "definitions": {"work_of_separation_J_per_m2": "The energy to part the interface into two relaxed slabs, with the film still strained.", "shortest_distance_across_A": "The shortest distance between an atom of the substrate and one of the film.", "contact_potential_eV": "The film's work function less the substrate's, on the bare faces that join."}, "search": ["the learned potential PET-MAD, with D3's dispersion, relaxed 32 placings, and has a work of separation of 0.92 J/m² for this one", "ThP ends, before relaxing and in one cell of its face, in ThP, ThP at 2.9 Å", "NdSb ends, before relaxing and in one cell of its face, in NdSb, NdSb at 3.2 Å", "the potential has no spin, and was given La in place of Nd"], "other_endings": [], "bonding": "shortest distance across 3.18 Å (Sb–Th, the film's atom first); contacts within 1.17 times their covalent radii and 0.7 Å of both atoms' shortest: Sb–Th 5.8 per nm² at 3.18–3.60 Å, Nd–P 4.7 per nm² at 3.37–3.40 Å, Nd–Th 4.7 per nm² at 3.66–3.67 Å", "structure": {"cell_A": [[4.14, 8.279, 0.0], [-8.279, 4.14, 0.0], [0.0, 0.0, 35.84]], "symbols": "Th P Th P Th P Th P Th P Th P Th P Th P Th P Th P Th P Th P Th P Th P Th P Th P Th P Th P Th P Th P Nd Sb Nd Sb Nd Sb Nd Sb Nd Sb Nd Sb Nd Sb Nd Sb Nd Sb Nd Sb Nd Sb Nd Sb Nd Sb Nd Sb Nd Sb Nd Sb", "substrate_atoms": 40, "positions_from_the_learned_potential_A": [[-2.06, 6.21, 7.26], [-4.13, 4.14, 7.06], [-4.14, 4.14, 10.05], [-2.07, 6.21, 10.04], [-2.08, 6.23, 12.95], [-4.11, 4.14, 12.99], [-4.06, 4.23, 15.83], [-2.14, 6.33, 15.93], [-2.06, 10.35, 7.26], [-4.13, 8.28, 7.06], [-4.14, 8.28, 10.05], [-2.07, 10.35, 10.04], [-2.04, 10.37, 12.95], [-4.14, 8.31, 12.99], [-4.24, 8.35, 15.83], [-1.95, 10.42, 15.94], [-6.2, 6.21, 7.26], [-8.27, 4.14, 7.06], [-8.28, 4.14, 10.05], [-6.21, 6.21, 10.04], [-6.21, 6.21, 12.84], [-4.14, 12.4, 12.99], [-4.04, 12.35, 15.83], [-6.2, 6.21, 15.63], [2.08, 6.21, 7.26], [0.01, 4.14, 7.06], [0.0, 4.14, 10.05], [2.07, 6.21, 10.04], [2.05, 6.2, 12.96], [-0.02, 4.14, 12.99], [-0.07, 4.05, 15.84], [1.95, 6.14, 15.94], [-2.06, 2.07, 7.26], [0.01, 8.28, 7.06], [0.0, 8.28, 10.05], [-2.07, 2.07, 10.04], [-2.05, 2.05, 12.96], [0.0, 8.28, 13.0], [-0.0, 8.28, 15.92], [-2.0, 1.95, 15.94], [-2.09, 4.16, 28.62], [-5.2, 3.12, 28.78], [-5.19, 3.12, 25.49], [-2.09, 4.16, 25.46], [-2.09, 4.16, 22.22], [-5.21, 3.14, 22.23], [-5.3, 3.05, 19.07], [-2.1, 4.17, 18.83], [-0.02, 8.3, 28.62], [-3.13, 7.26, 28.78], [-3.12, 7.26, 25.49], [-0.02, 8.3, 25.46], [-0.02, 8.3, 22.28], [-3.14, 7.26, 22.24], [-3.05, 7.17, 19.08], [-0.03, 8.31, 19.1], [-6.23, 6.23, 28.62], [-1.06, 1.05, 28.78], [-1.05, 1.05, 25.49], [-6.23, 6.23, 25.46], [-6.23, 6.23, 22.22], [-1.05, 1.07, 22.24], [-1.14, 1.16, 19.07], [-6.25, 6.25, 18.72], [-4.16, 10.37, 28.62], [1.01, 5.19, 28.78], [1.02, 5.19, 25.49], [-4.16, 10.37, 25.46], [-4.16, 10.37, 22.22], [1.01, 5.19, 22.24], [1.11, 5.28, 19.08], [-4.16, 10.37, 18.83]], "relaxed_positions_A": [[-2.06, 6.21, 7.26], [-4.13, 4.14, 7.06], [-4.14, 4.14, 10.05], [-2.07, 6.21, 10.04], [-2.08, 6.23, 12.97], [-4.12, 4.14, 13.0], [-4.07, 4.24, 15.88], [-2.12, 6.34, 15.94], [-2.06, 10.35, 7.26], [-4.13, 8.28, 7.06], [-4.14, 8.28, 10.05], [-2.07, 10.35, 10.04], [-2.05, 10.37, 12.97], [-4.14, 8.3, 13.0], [-4.24, 8.36, 15.89], [-1.95, 10.41, 15.94], [-6.2, 6.21, 7.26], [-8.27, 4.14, 7.06], [-8.28, 4.14, 10.05], [-6.21, 6.21, 10.04], [-6.21, 6.21, 12.86], [-4.14, 12.4, 13.0], [-4.05, 12.35, 15.89], [-6.21, 6.21, 15.63], [2.08, 6.21, 7.26], [0.01, 4.14, 7.06], [0.0, 4.14, 10.05], [2.07, 6.21, 10.04], [2.05, 6.2, 12.97], [-0.02, 4.15, 13.0], [-0.07, 4.05, 15.89], [1.94, 6.16, 15.94], [-2.06, 2.07, 7.26], [0.01, 8.28, 7.06], [0.0, 8.28, 10.05], [-2.07, 2.07, 10.04], [-2.06, 2.05, 12.97], [-0.0, 8.28, 13.0], [-0.0, 8.29, 15.95], [-2.02, 1.95, 15.94], [-2.09, 4.16, 28.5], [-5.2, 3.13, 28.66], [-5.19, 3.13, 25.37], [-2.09, 4.16, 25.34], [-2.09, 4.16, 22.18], [-5.2, 3.14, 22.2], [-5.3, 3.01, 19.11], [-2.09, 4.16, 18.87], [-0.02, 8.3, 28.5], [-3.13, 7.27, 28.66], [-3.12, 7.27, 25.37], [-0.02, 8.3, 25.34], [-0.02, 8.3, 22.24], [-3.13, 7.26, 22.2], [-3.01, 7.15, 19.12], [-0.02, 8.3, 19.13], [-6.23, 6.23, 28.5], [-1.06, 1.06, 28.66], [-1.05, 1.06, 25.37], [-6.23, 6.23, 25.34], [-6.23, 6.23, 22.17], [-1.05, 1.06, 22.2], [-1.17, 1.17, 19.11], [-6.23, 6.24, 18.84], [-4.16, 10.37, 28.5], [1.01, 5.2, 28.66], [1.02, 5.2, 25.37], [-4.16, 10.37, 25.34], [-4.16, 10.37, 22.18], [1.02, 5.19, 22.2], [1.13, 5.31, 19.12], [-4.16, 10.37, 18.87]], "largest_force_eV_per_A": 0.021}, "notes_on_the_results": {"warnings": ["NdSb has few states at its Fermi level, which its faces, strain or doping can therefore move, and it's calculated without spin–orbit coupling."]}, "run_times": ["structure search with the learned potential PET-MAD and D3 (72 atoms): 66 s on 16 vCPUs (AMD EPYC).", "r²SCAN+rVV10 relaxation of a slab in our DFT code, 3 runs (32 to 72 atoms): 34 to 162 s each on 16 vCPUs (AMD EPYC, Intel Xeon).", "r²SCAN+rVV10 single point of a slab in our DFT code, 3 runs (32 to 72 atoms): 53 to 370 s each on 16 vCPUs (AMD EPYC)."]}